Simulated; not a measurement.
{"film": "amorphous In–Ga–Zn oxide (In:Ga:Zn = 2:1:3)", "defect": "one added H", "method": "Plane-wave PAW DFT in VASP 6.6.1, with the potentials In_d, Ga_d_GW, Zn, O and H, at 450 eV, in a periodic amorphous cell of about 72 metal atoms, made self-consistent at the one k-point (¼, ¼, ¼). Each run begins with a rough one in PBEsol, which in a charged cell gives a BRMIX warning, as it starts from neutral atoms. Every run is a single point at a structure that r²SCAN relaxed in our DFT code, in a cell that a learned potential had quenched. A defect's structure is a minimum from a search about one site. It needn't be the lowest there, nor its charge the stable one. The cell has one defect for about 100 O, and a uniform background cancels any charge. Its O are matched to the perfect film's by the least movement, which also names any vacant site, and a distance from the defect is from the nearest of that site and its H. r²SCAN and LAK are meta-GGAs, and HSE06 is a screened hybrid. A shift is a core electron's binding energy, as XPS sees it, less its element's mean in the perfect cell. An initial-state shift has no hole, and is that of the depth of r²SCAN's 1s level, for the metals too. A shift with the hole comes from the cost in total energy of taking an electron from one atom's O 1s, In 3d, Ga 2p or Zn 2p shell and out of the cell, while the valence electrons relax, without spin, and the atoms and the other core electrons are held. That cost less the 1s level's depth is set against its mean over eight O, or two atoms of that metal, drawn at random from the perfect cell, and the difference is added to the initial-state shift. A defect's cell is aligned with the perfect one on the levels of the half of the atoms that lie furthest from the defect. The atoms described are any hydroxyl's O, the nearest metal to any H on metal and, where electrons are trapped, the nearby metal or pair of metals whose spheres gain most s electrons in r²SCAN. Beside an H, those must also match the metals that hold the electrons in our DFT code. If that leaves no O or no metal, the most changed one is added, which is that within 4 Å whose 1s level the defect moves most, up or down. In, Ga and Zn count as bonded to O within 2.65, 2.35 and 2.5 Å, and to H within 2.45, 2.2 and 2.25, and H to O within 1.3.", "film's_making": "The film is modelled by 7 cubic, periodic and stoichiometric cells of 162 atoms, with no surface and no hydrogen of their own. A learned potential cooled each from a melt, at 10 K/ps from 1,900 to 700 K, at no pressure. 3 more of this film's cells were dropped for beginning to crystallise. r²SCAN relaxed the cells to zero pressure, though a cube keeps a shear stress of about 1 GPa, and aged them: it put a vacancy (neutral, and +2) or a proton at each O, or a hydride beside each metal atom, relaxed, undid that and relaxed again, and kept any form that was over 0.04 eV lower with no O–O or metal–metal bond. A wider search can still find lower ones. A sputtered or ALD film isn't made so, and its structure may differ.", "known_errors": "An initial-state shift can have the wrong sign beside a defect: in our first 450 or so defects, r²SCAN's hole added 0.4 to 1.0 eV at a hydroxyl, and took 0.3 to 1.0 eV from a metal with trapped electrons, 0.2 ± 0.1 from a hydride's metal and 0.1 ± 0.2 from an O beside a vacancy. Beside a charged defect that was alone, with no free carriers, the shifts would be roughly 0.2 eV higher for each positive charge and lower for each negative one, which can be 100% of them, and that isn't added. The few drawn atoms leave the zero of the shifts with a hole unsure by about 0.04 eV, or 8% of a shift of 0.5 eV. In five defects' cells, a cutoff of 600 eV or four k-points moved r²SCAN's shifts by at most 0.01 eV, or 2% of their mean size. Between gases, such shifts were within about 5% of those of PySCF with all electrons, though each metal had only two or three gases. No larger cell was tried, and no second code has repeated a film.", "lab_check": "Against hydroxyls' measured O 1s shifts in eight crystalline hydroxides and oxyhydroxides, r²SCAN's were 14% (0.16 eV) off on average, mostly too small, which passes our bar of 25%. LAK's and HSE06's were 12% off. In amorphous InGaZnO₄, ZnGa₂O₄ and ZnAl₂O₄, seven separations of O 1s from a metal's line, less the same in that metal's own oxide, were 92% (0.23 eV) off in r²SCAN, which misses that bar, though the sources themselves scatter by 0.1 to 0.3 eV. The shifts of metal–metal bonds in GaSe and InSe had the right sign and were 33% too small, but are too few for a test. No shift at a vacancy or a hydride was checked.", "series": "XPS shifts: added H atoms in amorphous In–Ga–Zn oxide (In:Ga:Zn = 2:1:3)", "cell": {"name": "cell 4, site 117", "atoms_with_no_defect": "In24 Ga12 Zn36 O90", "side_Å": 12.63, "film's_density_g/cm³": 6.06}, "charge": "+1", "hydrogen_is": "a hydroxyl", "atoms_within_4_Å_of_the_defect_or_described_below,_by_their_numbers_in_this_cell,_xyz_in_Å": "H 162: 0.00 0.00 0.00; O 118: -0.85 0.16 -0.47; O 141: 1.33 -1.04 0.84; Zn 49: -1.92 -1.46 -0.11; Zn 52: -0.14 0.80 -2.33; Zn 65: -1.71 1.89 -0.08; O 106: 1.07 2.01 -1.53; Ga 29: 1.07 -2.70 0.07; O 157: -0.75 -3.01 0.12; Zn 39: -1.82 0.10 2.59; In 23: 3.12 0.17 0.64; Zn 48: 1.28 -1.06 2.76; O 114: 1.46 -2.40 -1.70; O 134: 2.39 2.00 1.43; O 117: -2.64 1.57 1.62; O 100: -2.57 -1.59 1.72; O 88: -0.76 3.43 0.72; O 140: -0.32 -0.69 -3.53; O 78: 3.40 0.02 -1.44; O 96: -0.44 -0.92 3.56; Zn 71: 1.09 3.37 1.20; O 119: -3.27 -1.72 -1.42", "about_this_form": ["The film doesn't go back once this defect is undone, so its changes include a lasting rearrangement."], "atoms": [{"line": "O 1s of atom 118", "is": "a hydroxyl's O", "neighbours_(and_how_many_O_each_metal_has)": "Zn at 1.97 Å (4 O), Zn at 1.97 Å (4 O), Zn at 2.10 Å (4 O); H at 0.986 Å", "from_the_defect_Å": 0.99, "in_the_perfect_film": "Zn at 1.91 Å (4 O), Zn at 1.92 Å (4 O), Zn at 1.98 Å (4 O), Zn at 2.07 Å (4 O)", "moved_from_there_Å": 1.05, "initial-state_shift_in_r²SCAN_eV": 1.22, "of_which_the_change_from_the_perfect_film_eV": 1.18, "shift_with_the_hole_eV": {"r²SCAN": 2.05, "LAK": 2.15, "HSE06": 2.1}}, {"line": "Zn 2p of atom 52", "is": "the most changed metal within 4 Å", "neighbours": "O at 1.88, 1.92, 2.10 and 2.11 Å; nearest metal Zn at 2.76 Å", "from_the_defect_Å": 2.46, "in_the_perfect_film": "O at 1.89, 1.94, 1.98 and 2.20 Å; nearest metal Zn at 2.76 Å", "moved_from_there_Å": 0.09, "initial-state_shift_in_r²SCAN_eV": 0.09, "of_which_the_change_from_the_perfect_film_eV": 0.4, "shift_with_the_hole_eV": {"r²SCAN": -0.04, "LAK": -0.04, "HSE06": -0.02}}], "other_atoms_within_4_Å": {"columns": "the atom (and its neighbours), its distance from the defect in Å, its initial-state shift in r²SCAN, and the change in that from the perfect film, in eV", "rows": ["O 141 (InGaZn) 1.89 0.26 0.21", "Zn 49 (4 O) 2.42 -0.01 0.06", "Zn 65 (4 O) 2.55 0.04 0.15", "O 106 (InZn2) 2.74 -0.71 0.04", "Ga 29 (4 O) 2.90 -0.10 0.10", "O 157 (Ga2Zn) 3.10 0.29 -0.04", "Zn 39 (4 O) 3.17 0.13 -0.07", "In 23 (6 O, was 5 O) 3.19 -0.23 -0.13", "Zn 48 (4 O) 3.22 0.27 0.01", "O 114 (InGa2) 3.28 0.20 0.10", "O 134 (InGaZn, was InGaZn2) 3.43 -0.34 -0.48", "O 117 (In2Zn2) 3.47 0.06 -0.04", "O 100 (Zn4) 3.48 0.02 -0.03", "O 88 (InZn3) 3.58 0.34 -0.17", "O 140 (InZn2) 3.61 -0.23 0.21", "O 78 (In3) 3.69 -0.37 0.15", "O 96 (InZn4) 3.70 0.72 -0.04", "Zn 71 (4 O) 3.74 -0.15 -0.32", "O 119 (InGaZn) 3.96 0.24 0.32"]}, "initial-state_shifts_in_r²SCAN_of_the_cell's_89_O_other_than_a_hydroxyl's": {"mean_change_from_the_perfect_film_of_the_12_within_4_Å_eV": 0.02, "greatest_eV": {"here": 0.74, "at_the_same_sites_in_the_perfect_film": 0.77}, "number_over_+0.8_eV": {"here": 0, "at_the_same_sites_in_the_perfect_film": 0}}, "rough_addition_to_the_shifts_beside_the_defect_if_it_were_alone,_with_no_background_or_free_carriers,_as_a_point_charge_in_the_film's_calculated_static_permittivity_eV": 0.18, "mean_seconds_for_one_hole_on_16_vCPUs,_with_the_last_two_starting_from_r²SCAN's_orbitals": {"the start in PBEsol": 220, "r²SCAN": 341, "LAK": 418, "HSE06": 2400}, "run_times": ["r²SCAN ground state, with core levels and field gradients, in VASP, 2 runs (162 to 163 atoms): 672 to 774 s each on 16 vCPUs (AMD EPYC, Intel Xeon).", "single points with a core hole in r²SCAN, then LAK, then HSE06, in VASP, 2 runs (163 atoms): 3,040 to 3,723 s each on 16 vCPUs (AMD EPYC).", "LAK ground state, with core levels and field gradients, in VASP (163 atoms): 568 s on 16 vCPUs (Intel Xeon).", "HSE06 ground state, with core levels and field gradients, in VASP (163 atoms): 3,299 s on 16 vCPUs (AMD EPYC)."]}